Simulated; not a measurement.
{"formula": "CsInIBr", "space_group": "Pm", "property": "band gap", "method": {"name": "HSE06, without phonons or spin–orbit coupling, but for the values that name the coupling", "program": "dft", "known_error": "In our tests on 31 oxides and halides of Zn, Cd, Ga, In, Ge, Sn or Sb, HSE06's gap was nearly always narrower than the measured one, by 0.55 eV on average."}, "notes": ["HSE06's band edges were sought on its k-mesh, at points where the ground state's bands lie at or near their edges, and where its own levels pointed to a narrower gap. So a place that symmetry doesn't fix is usually taken from those bands, and is only rough.", "The change that spin–orbit coupling makes to the gap is from HSE06 made self-consistent with it.", "Coordinates of k are in the reciprocal axes of the conventional cell."], "caution": "The crystal's structure or ground state is in some doubt; see the notes after the results.", "structure": {"cell": {"a": 4.851, "b": 5.411, "c": 6.806, "beta": 105.59}, "sites": [["Cs", "1a", 0, 0, 0], ["In", "1b", 0.6565, 0.5, 0.5796], ["I", "1b", 0.5382, 0.5, 0.1176], ["Br", "1a", 0.3178, 0, 0.5607]], "relaxed_in": "r²SCAN+rVV10", "starting_structure": "a calculated one from the Alexandria database"}, "values": {"band_gap_eV": 2.3, "gap_type": "indirect", "valence_top_at": "zone-boundary point k = (0, 0.5, 0.5)", "conduction_bottom_at": "near k = (0.5, 0, −0.37)", "least_direct_gap_eV": 2.67, "least_direct_gap_at": "zone-boundary point k = (0.5, 0, −0.5)", "band_gap_with_spin_orbit_eV": 2.21, "least_direct_gap_with_spin_orbit_eV": 2.61}, "ground_state": {"method": "r²SCAN+rVV10", "program": "dft", "energy_above_hull_meV_per_atom": 83, "band_gap_eV": 1.91, "band_gap_with_spin_orbit_eV": 1.82, "magnetic_order": "none"}, "notes_on_the_results": {"notes": ["The remaining notes are on the crystal's structure and ground state.", "The crystal's relaxation moved far from the starting structure."]}, "run_times": {"this_property": ["HSE06 single point with band energies, 2 runs (4 atoms): 11 s (24 k-points, bands at 3 k-points) and 15 s (60 k-points, bands at 5 k-points) on 16 vCPUs (Intel Xeon).", "HSE06+SOC single point with band energies (4 atoms, 24 k-points, bands at 3 k-points): 45 s on 16 vCPUs (Intel Xeon).", "Together these used 19 vCPU-minutes."]}}